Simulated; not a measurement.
{"formula": "HfAu6Al", "space_group": "C2/m", "property": "plasma frequency and Fermi velocity", "method": {"name": "r²SCAN", "program": "The DFT code and BoltzTraP2 26.3.1", "known_error": "In our tests on 28 metals, its plasma frequencies missed the measured ones by 13% in the median and were mostly too high, most of all in the magnets Fe and FeSn, at 1.7 and 2.6 times the measured."}, "notes": ["BoltzTraP2 interpolated the bands from 1101 irreducible k-points. The sums over the Fermi surface are at 300 K, without spin–orbit coupling. The plasma frequency is Drude's, unscreened. All electrons are taken to have one mean free path λ, which isn't calculated. Correlations that make electrons heavier are left out."], "structure": {"cell": {"a": 9.125, "b": 4.26, "c": 7.903, "beta": 115.24}, "sites": [["Hf", "2a", 0, 0, 0], ["Au", "4i", 0.2337, 0, 0.375], ["Au", "4i", 0.2524, 0, 0.8696], ["Au", "4i", 0.4915, 0, 0.2572], ["Al", "2c", 0, 0, 0.5]], "relaxed_in": "r²SCAN", "starting_structure": "a calculated one from the Alexandria database"}, "values": {"plasma_frequency_eV": 4.01, "rms_fermi_velocity_1e5_m_per_s": 6.98, "resistivity_times_mean_free_path_1e-16_ohm_m2": 23.0, "lowest_plasma_frequency_eV": 3.13, "highest_plasma_frequency_eV": 4.67, "resistivity_times_mean_free_path_along_best_axis_1e-16_ohm_m2": 17.3, "resistivity_times_mean_free_path_along_worst_axis_1e-16_ohm_m2": 35.6}, "ground_state": {"method": "r²SCAN", "program": "dft", "energy_above_hull_meV_per_atom": 57, "magnetic_order": "none"}, "notes_on_the_results": {"notes": ["The plasma frequency is 4.67 eV along b, 4.07 at 5° from [10−1] and 3.13 at 14° from [101], with a root mean square of 4.01. On their own k-mesh, these sums have 0.22 states per eV and atom at the Fermi level.", "The resistivity times λ is 17.3 × 10⁻¹⁶ Ω m² along b, 22.6 at 18° from a and 35.6 at 18° from the normal to the ab plane, with a harmonic mean of 23.0."]}, "run_times": {"this_property": ["r²SCAN single point with band energies, 5 runs (8 atoms, 375 k-points): from 12 s (bands at 148 k-points) to 22 s (bands at 1,101 k-points) on 16 vCPUs (AMD EPYC), summing to 83 s.", "BoltzTraP2, band interpolation and Boltzmann transport, 3 runs (8 atoms, 4 bands): from 8 s (148 irreducible k-points) to 10 s (1,101 irreducible k-points) on 4 vCPUs (AMD EPYC), summing to 26 s.", "Together these used 24 vCPU-minutes."]}}